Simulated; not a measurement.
{"formula": "CuHg2GaSe4", "space_group": "I-4", "property": "surface energy and work function", "of": {"face": "(0 0 1)", "terminations": ["half a plane of CuHg, with 2 Se at 1.41 Å beneath it as cut", "half a plane of CuHg, with 2 Se at 1.41 Å beneath it as cut"]}, "method": {"name": "r²SCAN+rVV10 on a slab", "program": "dft", "known_error": "In our r²SCAN tests, work functions were 0.2 eV too low on average and up to 0.7 (37 faces of 16 crystals), and five elements' mean surface energies within 21% of measurement; compounds' are untested."}, "notes": ["The surface stress is rough: in our test on one face of a metal, it went from 0.8 to 1.9 N/m with the mesh and the thickness.", "The cut leaves half of one plane on each side, and a face that ends in a whole plane can have very different values.", "The cut breaks 5.7 Cu–Se (2.39 Å) and 5.7 Hg–Se (2.66 Å) bonds per nm², for the two new faces together.", "The slab's two sides end in the same planes, but their atoms may lie differently, so its energy and stress are their means, and any pair of numbers has one for each.", "The slab is bare and stoichiometric. A learned potential (PET-OMat) chose its cut and starting positions, from which r²SCAN+rVV10 relaxed it, with its middle held. A reconstruction may have been missed, and no other thickness was tried.", "The values leave out spin–orbit coupling.", "The remaining notes are on the crystal's structure and ground state.", "r²SCAN+rVV10 puts Cu's and Ag's filled d levels too high, so such a compound's gap is typically 0.6 to 1.1 eV too narrow, and can close."], "caution": "Some of these results are doubtful; see the notes after them.", "values": {"mean_surface_energy_J_per_m2": 0.59, "work_function_eV": null, "mean_tensile_surface_stress_averaged_over_directions_N_per_m": -0.1, "outer_atoms_move_out_from_slab_middle_A": [{"Hg": -1.17, "Cu": -1.27}, {"Hg": -1.02, "Cu": -0.43}]}, "structure": {"cell": {"a": 5.9, "c": 11.474}, "sites": [["Cu", "2a", 0, 0, 0], ["Hg", "2b", 0, 0, 0.5], ["Hg", "2c", 0, 0.5, 0.25], ["Ga", "2d", 0, 0.5, 0.75], ["Se", "8g", 0.2115, 0.2487, 0.8768]], "relaxed_in": "r²SCAN+rVV10", "starting_structure": "a calculated one from the Alexandria database", "slab": {"atoms": 48, "thickness_A": 17.2, "surface_cell": {"a": 8.34, "b": 8.34, "gamma": 90.0}}}, "ground_state": {"method": "r²SCAN+rVV10", "program": "dft", "energy_above_hull_meV_per_atom": 10, "magnetic_order": "none"}, "notes_on_the_results": {"notes": ["The crystal has next to no gap, but the slab has one of 0.35 eV, and its Fermi level is taken at the middle of that. So its levels are unreliable, and aren't given as values.", "Relaxing moves Cu atoms by up to 1.3 Å, so the values are of a face that has rearranged, and may no longer end as it was cut.", "Another cut of this face gives 0.7 J/m², as the mean of its two sides."]}, "run_times": {"this_property": ["The learned potential PET-OMat, first guess at the structure, which DFT may not use (8 atoms): 9 s on 4 vCPUs (AMD EPYC).", "The learned potential PET-OMat, screening and relaxations of candidate slabs, 3 runs (at most 112 atoms): from 56 s (1 face) to 4.1 min (14 faces) on 16 vCPUs, summing to 6.6 min.", "r²SCAN+rVV10 relaxation in a fixed cell, 5 runs (cell with vacuum): from 1.8 min (24 atoms, 36 k-points, 6 steps) to 10 min (48 atoms, 25 k-points, 17 steps) on 16 vCPUs (AMD EPYC), summing to 28 min.", "r²SCAN+rVV10 single point, 9 runs: from 34 s (8 atoms, 1,024 k-points) to 6.2 min (80 atoms, 20 k-points, cell with vacuum) on 16 vCPUs, summing to 22 min.", "r²SCAN+rVV10 single point with band energies, 4 runs (cell with vacuum): from 2.0 min (24 atoms, 64 k-points, bands at 20 k-points) to 10 min (80 atoms, 20 k-points, bands at 14 k-points) on 16 vCPUs (AMD EPYC), summing to 18 min.", "Together these used 20 vCPU-hours.", "These runs were for 5 cuts of its faces together."]}}